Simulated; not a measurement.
{"formula": "Ba2SnO4", "space_group": "I4/mmm", "property": "point defect", "of": {"defect": "Al on Sn's site"}, "method": {"name": "HSE06 supercell at one k-point, with the atoms held where r²SCAN left them after a search in PBEsol, and corrected for its size", "program": "VASP 6.6.1, with our DFT code for the band gap and the permittivities, and pydefect 0.10.1 for the correction", "known_error": "Only two deep acceptors' levels were checked, which were 0.06 and 0.13 eV deeper than measured; it binds localised holes less deeply than our study in r²SCAN, by up to 2 eV in the widest gaps."}, "notes": ["Charges from +3 to −1 were calculated, in a supercell of 63 atoms whose images lie 11.1 Å apart. There, at one k-point, VASP relaxed 15 defect structures with PBEsol, and then, with r²SCAN, the best at each charge that the defect held. A relaxation stops, often at its first step in the second functional, once it is predicted to gain under 4 meV more in the first or 8 meV in the second, and that gain is counted. One that runs out of steps may have up to 50 meV left. The size correction (after Kumagai and Oba) uses a static permittivity of 12.9 to 19.6 by axis.", "VASP then ran HSE06 on six of the defect's structures and on the perfect cell, with the atoms held. Those are the states that were stable in r²SCAN or might become so, and the hybrid hasn't tested any other charge. The valence-band top is the perfect cell's highest level, moved by r²SCAN's step from its k-point to the true top, and the gap of 4.4 eV is HSE06's by our DFT code. These values leave out spin–orbit coupling, which hardly changes the ground state's gap.", "Only the nearest neighbours are listed, so longer bonds may be left out.", "The remaining notes are on the crystal's structure and ground state.", "The gap in r²SCAN is typically 20 to 30% too narrow, by our tests."], "caution": "Some of these results are doubtful; see the notes after them.", "structure": {"cell": {"a": 4.159, "c": 13.311}, "sites": [["Ba", "4e", 0, 0, 0.3538], ["Sn", "2a", 0, 0, 0], ["O", "4c", 0, 0.5, 0], ["O", "4e", 0, 0, 0.1552]], "relaxed_in": "r²SCAN", "starting_structure": "a measured one from the Crystallography Open Database"}, "values": {"host_band_gap_eV": 4.37, "stable_charges": null, "transition_levels": [{"charges": "+2/0", "above_valence_band_eV": null, "below_conduction_band_eV": null}, {"charges": "0/-1", "above_valence_band_eV": 1.06, "below_conduction_band_eV": 3.31}]}, "ground_state": {"method": "r²SCAN", "program": "our DFT code", "energy_above_hull_meV_per_atom": 0, "magnetic_order": "none"}, "notes_on_the_results": {"notes": ["The study in r²SCAN has these doubts. The energy at a charge of +3 turns on whether one of its orbitals shifts with a band edge from r²SCAN to HSE06, so neither that nor its levels are settled. At a charge of +1, but for the move of the valence-band top to HSE06's, holes are bound hardly more deeply than in the perfect crystal, if at all, and may lie on the host. So that charge isn't counted. By this method a hole also traps itself in the perfect crystal, by 0.44 eV, so no more than the rest of its depth binds it to the defect. Whether a charge more positive than 0 is stable isn't known, since that turns on an energy that this method can't give. The hybrid ran only on its structures, so a level beside a charge of +1 isn't settled here either.", "As the Fermi level rises through the gap, the defect's charge seems to go from +2 to 0, then −1. (+2/0) isn't settled, and came out 0.49 eV above the valence-band top and 3.88 eV below the conduction-band bottom. It takes more than one electron at once, but there the charge +1 lies 0.08 eV higher, so near that a negative U isn't shown. (0/−1) lies 1.06 eV above the valence-band top and 3.31 eV below the conduction-band bottom.", "Counting from the valence-band top, the study from r²SCAN's energies, in the same gap, has (+3/+1) at 0.17 eV; (+1/0) unsettled at 0.79 eV; (0/−1) at 1.35 eV. Not all of that study's levels are settled.", "At a charge of −1, it has 6 O at 1.95 to 2.02 Å, where Sn had 6 O at 2.08 Å. At a charge of 0, with one unpaired electron and 70% of the atoms' spin on one O, it has 6 O at 1.88 to 2.03 Å, where Sn had 6 O at 2.08 Å. At a charge of +2, with one unpaired electron and 67% of the atoms' spin on two O, it has 6 O at 1.82 to 1.94 Å, where Sn had 6 O at 2.08 Å, and lies 0.3 Å off the site, and 2 O atoms have moved 0.7 Å towards the defect's site.", "The study in r²SCAN traps a hole 1.35 eV from the valence-band top, at a charge of 0. Methods can differ by half an eV or more on such a carrier, even on one structure.", "HSE06 often makes so wide a gap too narrow, by a few tenths of an eV or, in the widest, by over 2 eV, so levels may lie further from one edge or both than is given, and one just inside the true gap may be missed."]}, "run_times": {"this_property": ["Our DFT code, r²SCAN single point (7 atoms, 72 k-points): 4 s on 4 vCPUs (Intel Xeon).", "Our DFT code, HSE06 single point with band energies (7 atoms, 75 k-points, bands at 4 k-points): 42 s on 16 vCPUs (Intel Xeon).", "Our DFT code, r²SCAN single point with band energies (7 atoms, 147 k-points, bands at 4 k-points): 4 s on 4 vCPUs (Intel Xeon).", "Our DFT code, r²SCAN DFPT Γ-point phonons, permittivity and Born charges with their ground state (7 atoms, 72 k-points, 72-point k-mesh for the field's response in a reduced basis): 4.4 min on 4 vCPUs (Intel Xeon).", "pydefect, finite-size charge corrections, 29 runs: 1 to 3 s each on 4 vCPUs, summing to 66 s.", "Its runs, timed or not, include those on the perfect crystal, and the semilocal search for the defect's structures."]}}